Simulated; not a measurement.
{"step": "Al(C2H5)* → Al* + C2H5*", "face": "RuAl(100)", "about": "Part of a network of reactions for the thermal atomic layer deposition of RuAl on itself. The slab was cut from the crystal at rev-vdW-DF2's lattice (a = 2.993 Å), and is 8.8 Å thick, with its lowest 57% of atoms held and Al outermost. In rev-vdW-DF2 it had the lowest surface energy of 8 endings of 5 low-index faces that aren't polar, each in its smallest cell, at chemical potentials midway between those of the film's equilibria with its two neighbouring solids. In rev-vdW-DF2's tests of this slab with Cl, CO and an adatom, a finer k-mesh than the energies' moved an energy of adsorption by up to 0.02 eV (0.9%), a wider cell (where the site was the same) by 0.02 eV (0.9%), and more held layers by 0.02 eV (1.2%), where the percentages are of those energies' mean size.", "method": "Plane-wave PAW DFT in our DFT code. rev-vdW-DF2 made the structures and vibrations, from starts that learned potentials proposed, and r²SCAN+rVV10, optB88-vdW and RPBE are single points on those structures. optB88-vdW is close kin to rev-vdW-DF2, so their agreement shows little, and RPBE has no dispersion, so it binds large fragments too weakly. A star marks what is adsorbed. Each fragment is alone in its cell on a clean face, where a film that grows is crowded and rough. Energies are electronic, with no zero-point energy unless they say so. The slab is Al48Ru36, with its lowest 48 atoms held, in a cell of 1.07 nm² by 25 Å, with a dipole correction. Its k-mesh is 2×2 shifted for structures and 3×3 for energies, which are extrapolated from a Gaussian smearing of 0.2 eV. Each energy had a search for lower electronic states. rev-vdW-DF2's also tested for a magnet, and the other methods have spin only where it found one. Wavenumbers are with the slab held still, so by the reduced mass the stretch of a bond to one of its atoms is too low, by up to about half where that atom is much the lighter. Reactants and products are each at their lowest found, and apart, from runs that aren't among those timed here. Atoms count as bonded within 1.22 times the sum of their covalent radii plus 0.1 Å, and hollows of different stacking aren't told apart.", "search": "The learned potential PET-MAD began 18 scans and 40 guesses with the bonds half made, and refined the lowest, which it also tried at 24 other places. Another learned potential climbed from 32 copies of the lowest tops. DFT tried 2 of the lowest paths, and a lower one may exist. Moves between sites and conformers are taken to be faster than the step. One calculator jumped between all these structures, which is the likely cause of any warning on its trajectory's energy.", "known_errors": ["Against 15 barriers of small molecules on Ru, Rh, Ir and NiAl, derived from measurements (three are those of functionals that match molecular beams, one of them RPBE), the mean absolute error was 0.41 eV (46% of the mean size) in rev-vdW-DF2, 0.50 (55%) in r²SCAN+rVV10, 0.35 (39%) in optB88-vdW and 0.16 (18%) in RPBE. On average rev-vdW-DF2 put the 7 from the gas 0.56 eV (77%) too low, the 5 splittings on the surface 0.29 eV (31%) too low and the 3 recombinations 0.28 eV (22%) too high. In rev-vdW-DF2, 29 differences between them of over 0.2 eV (0.87 on average) were 58% off, and 86% had the right sign. So rev-vdW-DF2 missed our pass mark (0.2 eV and 25%, with differences under 50% off and 85% right in sign). RPBE met it. Trends between faces are barely tested. No measured case had a halogen, a precursor or a large ligand, or was on Mo or a silicide.", "In all 26 whole reactions that were checked against tabulated enthalpies (of metal halides, carbonyls and RuO₄), all four methods put the way from the gaseous precursor to the film too far uphill, by a mean 1.6 to 1.9 eV a molecule (47% to 57% of the mean size). Their spread doesn't show this error, and how it's shared among the steps is unknown.", "A random 162 steps were searched again on PET-MAD alone, about three times as hard and from another seed. In rev-vdW-DF2 its top was over 0.1 eV lower (about 14% of a typical barrier) in 24, and that much higher in 11. Only 10 of the lower ones were converged saddles that lead to the products, and those were at most 0.5 eV lower.", "As a test of the program alone, VASP made r²SCAN+rVV10 single points on the same structures for 1099 steps of smaller fragments without spin. Its barriers differed from our DFT code's by a mean 0.004 eV (0.6% of their mean size), and by at most 0.03."], "outcome": "The top is a saddle that was converged on DFT's forces, with a negative curvature along its mode. DFT relaxations from its two sides gave the structures before and after it. Those could stop at 0.05 eV/Å, so either may be a shelf and no true minimum.", "top_above_the_reactants_eV": {"rev-vdW-DF2": 0.14, "r²SCAN+rVV10": 0.36, "optB88-vdW": 0.06, "RPBE": 0.2, "range": "0.30 eV, 158% of their mean size (0.30 eV without RPBE)"}, "reaction_energy_eV": {"rev-vdW-DF2": -0.23, "r²SCAN+rVV10": -0.06, "optB88-vdW": -0.3, "RPBE": -0.33, "range": "0.27 eV, 117% of their mean size (0.24 eV without RPBE)", "signs": "agree"}, "rates": {"about": "By transition-state theory, at kT/h over the highest in free energy of the top and the two sides, with no tunnelling, diffusion or count of equivalent paths. Where two fragments meet, a constant is per site, and is to be multiplied by both coverages. The adsorbate's atoms vibrate harmonically on a rigid slab, with imaginary modes and those under 50 cm⁻¹ raised to that, which understates the entropy of what is loosely bound.", "°C": [200, 300, 400], "forward": {"rev-vdW-DF2_zero_point_change_to_the_top_eV": -0.02, "rev-vdW-DF2_prefactor_over_the_top_at_300_°C_per_s": "1.6e+12", "log10_rate_constant_per_s": {"rev-vdW-DF2": [10.9, 11.1, 11.3], "r²SCAN+rVV10": [8.5, 9.2, 9.6], "optB88-vdW": [11.7, 11.8, 11.9], "RPBE": [10.3, 10.6, 10.9], "range": [3.2, 2.6, 2.3], "range_without_RPBE": [3.2, 2.6, 2.3]}}, "backward": {"rev-vdW-DF2_zero_point_change_to_the_top_eV": -0.02, "rev-vdW-DF2_prefactor_over_the_top_at_300_°C_per_s": "1.8e+12", "log10_rate_constant_per_s": {"rev-vdW-DF2": [8.6, 9.2, 9.7], "r²SCAN+rVV10": [8.0, 8.7, 9.3], "optB88-vdW": [8.6, 9.2, 9.7], "RPBE": [6.9, 7.8, 8.5], "range": [1.7, 1.4, 1.2], "range_without_RPBE": [0.6, 0.5, 0.4]}}}, "in_rev-vdW-DF2": {"apart": {"Al(C2H5)*": "Al to 4 Al and 1 Ru; C to 1 Al", "Al*": "Al to 4 Al", "C2H5*": "C to 1 Al"}, "along_the_path": {"before": {"eV_against_the_top_on_the_structures_mesh": -0.13, "parting_Al1–C2_Å": 2.18, "bonded": "Al to 4 Al and 1 Ru; C to 1 Al"}, "top": {"eV_against_the_top_on_the_structures_mesh": 0.0, "parting_Al1–C2_Å": 3.08, "bonded": "Al to 2 Al; C to 1 Al"}, "after": {"eV_against_the_top_on_the_structures_mesh": -0.37, "parting_Al1–C2_Å": 4.83, "bonded": "Al to 4 Al; C to 1 Al"}}, "at_the_top": {"bonds_to_the_slab_Å": {"Al1–Al(s)": [2.59, 2.63], "C2–Al(s)": [2.04]}, "own_bonds_Å": {"C2–H3": 1.11, "C2–H4": 1.11, "C2–C5": 1.53, "C5–H6": 1.1, "C5–H7": 1.11, "C5–H8": 1.1}, "bader_charge_e": -0.86, "bader_charges_e": {"Al1": -0.04, "C2": -0.63, "H3": -0.04, "H4": -0.07, "C5": 0.02, "H6": -0.02, "H7": -0.07, "H8": -0.01}, "work_function_eV": {"clean": 3.36, "with_it": 3.86}, "largest_move_of_a_slab_atom_Å": 0.31, "wavenumbers_cm-1": "37i 76 78 148 178 207 228 235 418 525 849 913 982 1142 1179 1337 1366 1413 1438 2800 2816 2863 2927 2964", "structure_Å": "Al1 0.00 0.00 2.05; C2 -0.11 -3.07 2.33; H3 -0.86 -3.88 2.46; H4 -0.55 -2.24 2.93; C5 1.22 -3.47 2.97; H6 1.96 -2.66 2.91; H7 1.66 -4.35 2.45; H8 1.13 -3.77 4.03; Al(s) -1.01 1.42 0.07; Al(s) 1.67 -0.34 0.10; Al(s) -0.08 -2.77 0.31"}}, "run_times": ["a search for a fragment's poses with the learned potential PET-MAD (92 atoms): 488 s on 16 vCPUs (AMD EPYC).", "a search for a step's saddles with the learned potential PET-MAD (92 atoms): 1,068 s on 16 vCPUs (AMD EPYC).", "rev-vdW-DF2 search for a saddle and its ends in our DFT code, with the learned potential PET-MAD choosing the steps (92 atoms): 691 s on 16 vCPUs (AMD EPYC).", "rev-vdW-DF2 relaxation of a slab in our DFT code (84 atoms): 28 s on 16 vCPUs (AMD EPYC).", "rev-vdW-DF2 single point on a slab in our DFT code, with a search for lower electronic states, 3 runs (84 to 92 atoms): 19 to 309 s each on 16 vCPUs (AMD EPYC).", "r²SCAN+rVV10 single point on a slab in our DFT code, with a search for lower electronic states, 2 runs (84 to 92 atoms): 89 to 141 s each on 16 vCPUs (AMD EPYC).", "optB88-vdW single point on a slab in our DFT code, with a search for lower electronic states, 2 runs (84 to 92 atoms): 42 to 64 s each on 16 vCPUs (AMD EPYC).", "RPBE single point on a slab in our DFT code, with a search for lower electronic states, 2 runs (84 to 92 atoms): 21 to 46 s each on 16 vCPUs (AMD EPYC).", "searches for saddles and their ends with a learned potential, and not DFT (92 atoms): 11 s on one shared H100.", "rev-vdW-DF2 force constants of an adsorbate by finite differences in our DFT code, 2 runs (92 atoms): 278 to 417 s each on 16 vCPUs (AMD EPYC)."]}